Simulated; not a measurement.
{"formula": "GaTi4Se8", "space_group": "F-43m", "property": "band gap", "method": {"name": "HSE06, without phonons or spin–orbit coupling", "program": "dft", "known_error": "In our tests on 44 magnetic insulators of 3d metals, HSE06 missed the measured gap, mostly an edge of absorption, by 0.7 eV on average, and was usually too wide."}, "notes": ["Whether the gap is direct is judged in the zone of the magnetic cell, which is twice as large as the crystal's primitive cell and folds its bands.", "HSE06 can hold up moments and open a false gap in a compound that is really a metal, as many with one d electron or a mixed valence are.", "The remaining notes are on the crystal's structure and ground state.", "Without a U, r²SCAN can turn an insulating sulfide or selenide with moments into a metal, as r²SCAN did GaV₄S₈ in our tests, though most such metals had no gap in HSE06 either.", "r²SCAN can give a metal moments that are too large, or that the real one lacks, and can choose the wrong order."], "caution": "Some of these results are doubtful; see the notes after them.", "values": {"band_gap_eV": 0.87, "gap_type": "indirect", "least_direct_gap_eV": 1.07, "sizes_of_the_largest_moments_within_atomic_spheres_μB": {"Ti": 0.68}}, "structure": {"cell": {"a": 10.494}, "sites": [["Ga", "4a", 0, 0, 0], ["Ti", "16e", 0.3895, 0.3895, 0.3895], ["Se", "16e", 0.1338, 0.1338, 0.1338], ["Se", "16e", 0.6267, 0.6267, 0.6267]], "relaxed_in": "r²SCAN", "starting_structure": "a calculated one, made by putting other elements into a structure from the Materials Project or the Crystallography Open Database and relaxing it with the learned potential PET-OMat"}, "ground_state": {"method": "r²SCAN", "program": "dft", "energy_above_hull_meV_per_atom": 0, "band_gap_eV": 0.0, "magnetic_order": "antiferromagnetic"}, "notes_on_the_results": {"notes": ["HSE06's state is the lower of two that were found with the d or f orbitals filled differently, by 26 meV per atom.", "The structure was relaxed as a metal's, since r²SCAN leaves it no gap."]}, "run_times": {"this_property": ["HSE06 single point, 2 runs (26 atoms, 32 k-points, spin-polarised): 70 s to 2.5 min each on 32 vCPUs.", "PBEsol+U single point (26 atoms, 4 k-points, spin-polarised): 4.4 min on 4 vCPUs (AMD EPYC).", "PBEsol+U search for the lowest filling of the orbitals (26 atoms, 4 k-points, spin-polarised, light settings): 13 min on 4 vCPUs (AMD EPYC).", "PBEsol+U single point, 5 runs (26 atoms, 4 k-points, spin-polarised): 15 to 38 s each on 4 vCPUs (AMD EPYC), summing to 2.2 min.", "HSE06 single point with band energies (26 atoms, 32 k-points, bands at 7 k-points, spin-polarised): 3.8 min on 32 vCPUs (AMD EPYC).", "Together these used 5.3 vCPU-hours."]}}